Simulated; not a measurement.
{"material": "Ni2Ga", "space_group": "P6_3/mmc (194)", "method": "Plane-wave PAW DFT in our DFT code, on a perfect, fully ordered crystal, which may really be disordered, or stable only at another pressure or temperature. The main method, r²SCAN, relaxed it at 0 K within its space group, and searched its primitive cell for a lower electronic or magnetic state. Its Fermi surface is in r²SCAN, PBEsol, LAK (the meta-GGA of Lebeda, Aschebrock and Kümmel), HSE06 and r²SCAN with spin–orbit coupling, all from that structure and any moments, with no further search. Spin–orbit coupling is left out unless it's named. The interpolated bands were cut into sheets at a row of energies, for a thermal mean at 295 K, and Chambers's formula was summed over the electrons' semiclassical orbits on them, without magnetic breakdown. Except in any section on phonons, the scattering isn't calculated. Every state is assumed to have either the same mean free path λ or the same relaxation time, whose size then cancels from the weak-field Hall coefficient.", "definitions": "The Hall tensor R is that of E = (R B) × J, and is negative for electrons. Its mean is a third of its trace. The Hall density is 1/|eR|, from that mean, and counts the carriers only for a single round pocket. ρλ is the resistivity times an equal path, and its mean is that of the mean conductivity. The Hall mobility is the size of the mean R over the mean resistivity, so in an anisotropic metal it mixes directions. It's left out where the anisotropy is extreme, or puts it above the mobility for every choice of axes. The ballistic conductance is per area of the named plane. x lies along a, y in the plane of a and b, and z at right angles to both.", "tests": "Our tests, as shares of a Hall tensor's largest component (or of 0.5e-10 m³/C, if that is more), for assumed scattering: in the main method, finer meshes and sheets moved about 4,000 metals' tensors at 0 K by a median 0.3%, about one in 100 by over 10%, and the worst by 56%. Our own sum over the triangles stands in for the orbits where the usual sheets failed, where ρλ differs over tenfold between directions, or where the tensors at 0 and 295 K lie very far apart. In PBEsol, VASP with BoltzTraP2 repeated 131 cells of up to 8 atoms within a median 2.5% for equal paths and 5% for equal times, though a tenth were over about 20% off, and the worst 73%. The finer settings moved the mean transverse magnetoresistance at 100 T nm by a median 0.3% of itself and up to 20%, where it's over 0.001%. HSE06's k-mesh is twice as coarse as the others', and neither it nor the phonons' meshes were tested.", "lab_check": "Our Hall coefficients missed their lab check, which was fixed beforehand for equal paths. In 15 nonmagnetic compounds at room temperature, two of them silicides and none an aluminide, the main method's differed from the measured ones by a median 59%, with one sign wrong, and 5 of 14 elements' signs were wrong too. For equal times the compounds' differed by 57%, with no sign wrong. With the phonons' own scattering they differed by 39%, with no sign wrong, in the 14 that gave a value. Most of the measurements are of films or were read off figures, and three doubtful ones were left out. Other studies of three of our worst misses, which we looked for only afterwards, differ from those used by up to tenfold and lie nearer to ours, so these figures may overstate our errors up to twofold.", "series": ["The Ga–Ni system: Hall coefficients", "Crystals in P6_3/mmc with 2+2 Ni and 2 X in the primitive cell: Hall coefficients"], "doubts": ["Some of these results are doubtful; see the notes after them."], "with_the_phonons'_scattering": {"method": "The linearised Boltzmann equation was solved at 295 K, at each functional's own 0 K lattice and without spin–orbit coupling, with harmonic phonons and their couplings from density-functional perturbation theory. It leaves out thermal expansion, anharmonicity, defects and all other scattering. The mean free path is ρλ over the resistivity, averaged over three axes.", "no_result": {"r²SCAN": "Its harmonic phonons have imaginary modes, of up to 6.1i meV, beside which the scattering has no converged value."}}, "Hall_coefficient_at_295_K_for_assumed_scattering_1e-10_m3_C": {"r²SCAN": {"equal_mean_free_paths": {"field along a": 0.076, "field along c": 0.851, "mean": 0.334}, "equal_relaxation_times": {"field along a": -0.45, "field along c": 1.81, "mean": 0.302}}, "PBEsol": {"equal_mean_free_paths": {"field along a": 0.067, "field along c": 0.841, "mean": 0.325}, "equal_relaxation_times": {"field along a": -0.461, "field along c": 1.78, "mean": 0.287}}, "LAK": {"equal_mean_free_paths": {"field along a": 0.065, "field along c": 0.862, "mean": 0.331}, "equal_relaxation_times": {"field along a": -0.464, "field along c": 1.82, "mean": 0.296}}, "HSE06": {"equal_mean_free_paths": {"field along a": 0.025, "field along c": 0.851, "mean": 0.301}, "equal_relaxation_times": {"field along a": -0.227, "field along c": 1.92, "mean": 0.489}}, "r²SCAN with spin–orbit coupling": {"equal_mean_free_paths": {"field along a": 0.052, "field along c": 0.856, "mean": 0.32}, "equal_relaxation_times": {"field along a": -0.442, "field along c": 1.8, "mean": 0.306}}}, "its_mean_for_equal_paths": {"sign": "All 5 methods with a value have it positive, though they share that assumption.", "range_across_methods_1e-10_m3_C": 0.033, "as_percent_of_their_mean_size": 10.0}, "from_that_mean": {"r²SCAN": {"sign": "as of holes", "Hall_density_1e22_per_cm3": 18.7, "Hall_density_per_atom": 2.14, "Hall_mobility_for_each_nm_of_path_cm2_V_s": 0.284}, "PBEsol": {"sign": "as of holes", "Hall_density_1e22_per_cm3": 19.2, "Hall_density_per_atom": 2.2, "Hall_mobility_for_each_nm_of_path_cm2_V_s": 0.276}, "LAK": {"sign": "as of holes", "Hall_density_1e22_per_cm3": 18.9, "Hall_density_per_atom": 2.16, "Hall_mobility_for_each_nm_of_path_cm2_V_s": 0.282}, "HSE06": {"sign": "as of holes", "Hall_density_1e22_per_cm3": 20.8, "Hall_density_per_atom": 2.38, "Hall_mobility_for_each_nm_of_path_cm2_V_s": 0.254}, "r²SCAN with spin–orbit coupling": {"sign": "as of holes", "Hall_density_1e22_per_cm3": 19.5, "Hall_density_per_atom": 2.23, "Hall_mobility_for_each_nm_of_path_cm2_V_s": 0.272}}, "by_band_in_r²SCAN_for_equal_paths": {"about": "The bands near the Fermi level, upwards in energy, but for those with next to no part. Two that a screw axis sticks together on a face of the zone count as one.", "bands": [{"percent_of_the_conductivity": 93.2, "part_of_the_mean_Hall_coefficient_1e-10_m3_C": 1.25}, {"percent_of_the_conductivity": 6.8, "part_of_the_mean_Hall_coefficient_1e-10_m3_C": -0.92}]}, "magnetoresistance": {"about": "The rise of the resistivity in a field, in % and to no finer than 0.001, for equal paths. It depends only on the field times the path. A mean is over fields and currents along x, y and z. These values have no lab check.", "transverse_mean": {"r²SCAN": {"100 T nm": 0.43, "1000 T nm": 17.0}, "PBEsol": {"100 T nm": 0.46, "1000 T nm": 17.0}, "LAK": {"100 T nm": 0.39, "1000 T nm": 16.0}, "HSE06": {"100 T nm": 0.44, "1000 T nm": 16.0}, "r²SCAN with spin–orbit coupling": {"100 T nm": 0.63, "1000 T nm": 21.0}}, "longitudinal_mean": {"r²SCAN": {"100 T nm": 0.16, "1000 T nm": 4.4}, "PBEsol": {"100 T nm": 0.17, "1000 T nm": 4.8}, "LAK": {"100 T nm": 0.14, "1000 T nm": 3.9}, "HSE06": {"100 T nm": 0.17, "1000 T nm": 4.4}, "r²SCAN with spin–orbit coupling": {"100 T nm": 0.15, "1000 T nm": 4.3}}, "in_r²SCAN_at_100_T_nm": {"field along x": {"current along x": 0.084, "current along y": 0.17, "current along z": 0.82}, "field along y": {"current along x": 0.17, "current along y": 0.084, "current along z": 0.82}, "field along z": {"current along x": 0.3, "current along y": 0.3, "current along z": 0.32}}}, "Fermi_surface": {"r²SCAN": {"rho_lambda_1e-16_ohm_m2": {"along a": 9.4, "along c": 23.7, "mean": 11.8}, "mean_speed_1e5_m_s": 5.03, "ballistic_conductance_1e15_S_m2": {"(0001)": 0.453, "(10-10)": 0.745, "(11-20)": 0.719, "(10-11)": 0.647}}, "PBEsol": {"rho_lambda_1e-16_ohm_m2": {"along a": 9.38, "along c": 23.8, "mean": 11.8}, "mean_speed_1e5_m_s": 4.89, "ballistic_conductance_1e15_S_m2": {"(0001)": 0.451, "(10-10)": 0.747, "(11-20)": 0.72, "(10-11)": 0.647}}, "LAK": {"rho_lambda_1e-16_ohm_m2": {"along a": 9.41, "along c": 23.3, "mean": 11.7}, "mean_speed_1e5_m_s": 4.92, "ballistic_conductance_1e15_S_m2": {"(0001)": 0.457, "(10-10)": 0.744, "(11-20)": 0.72, "(10-11)": 0.647}}, "HSE06": {"rho_lambda_1e-16_ohm_m2": {"along a": 9.4, "along c": 24.7, "mean": 11.8}, "mean_speed_1e5_m_s": 7.08, "ballistic_conductance_1e15_S_m2": {"(0001)": 0.444, "(10-10)": 0.743, "(11-20)": 0.717, "(10-11)": 0.642}}, "r²SCAN with spin–orbit coupling": {"rho_lambda_1e-16_ohm_m2": {"along a": 9.38, "along c": 24.1, "mean": 11.8}, "mean_speed_1e5_m_s": 4.98, "ballistic_conductance_1e15_S_m2": {"(0001)": 0.447, "(10-10)": 0.745, "(11-20)": 0.719, "(10-11)": 0.646}}}, "at_0_K": {"Hall_coefficient_1e-10_m3_C": {"r²SCAN": {"equal_mean_free_paths": {"field along a": 0.089, "field along c": 0.854, "mean": 0.344}, "equal_relaxation_times": {"field along a": -0.45, "field along c": 1.8, "mean": 0.301}}}, "largest_change_of_a_component_with_finer_meshes_and_sheets_in_r²SCAN": {"equal_mean_free_paths": {"1e-10_m3_C": 0.001, "percent_of_the_largest_component": 0.1}, "equal_relaxation_times": {"1e-10_m3_C": 0.002, "percent_of_the_largest_component": 0.1}}}, "copper_calculated_likewise": {"Hall_coefficient_at_295_K_1e-10_m3_C": {"with_the_phonons'_scattering": {"r²SCAN": -0.399, "PBEsol": -0.389, "RPBE": -0.477}, "equal_mean_free_paths": {"r²SCAN": -0.357, "PBEsol": -0.358, "LAK": -0.35, "HSE06": -0.375}, "equal_relaxation_times": {"r²SCAN": -0.452, "PBEsol": -0.453, "LAK": -0.444, "HSE06": -0.472}}, "transverse_magnetoresistance_at_100_T_nm_percent": {"r²SCAN": 0.027, "PBEsol": 0.027, "LAK": 0.027, "HSE06": 0.028}}, "structure_in_r²SCAN": {"conventional_cell": {"lengths_A": [3.9981, 3.9981, 4.9609], "angles_deg": [90.0, 90.0, 120.0]}, "primitive_vectors_A": [[3.9981, 0.0, 0.0], [-1.999, 3.4624, 0.0], [0.0, 0.0, 4.9609]], "fractional_sites": [["Ni", 0.0, 0.0, 0.0], ["Ni", 0.0, 0.0, 0.5], ["Ni", 0.3333, 0.6667, 0.25], ["Ni", 0.6667, 0.3333, 0.75], ["Ga", 0.3333, 0.6667, 0.75], ["Ga", 0.6667, 0.3333, 0.25]]}, "notes_on_the_results": {"doubts": ["In HSE06 the program warned of a possible lower state, with a gap or unpaired spins, though true metals can get that warning too. None was searched for.", "Its lattice has imaginary harmonic phonons at 295 K in r²SCAN, of up to 6.1i meV. Whether the real crystal keeps this structure wasn't calculated.", "For a field along at least one axis, the Hall coefficient's sign depends on the scattering.", "In r²SCAN its bands' parts of the mean Hall coefficient for equal paths nearly cancel, so unequal scattering could change even its sign.", "In r²SCAN its ρλ differs 2.5-fold between directions, so a polycrystal's Hall coefficient can lie far from this mean."]}, "run_times": ["r²SCAN relaxation of the crystal, with a search for lower electronic states, in our DFT code (6 atoms): 71 s on 32 vCPUs (AMD EPYC 9755).", "r²SCAN Fermi sheets at 295 K, with their orbits in a magnetic field, in our DFT code (6 atoms): 833 s on 16 vCPUs (Intel Xeon).", "r²SCAN Fermi sheets at 0 K, with their orbits in a magnetic field, in our DFT code, 2 runs (6 atoms): 34 to 44 s each on 16 vCPUs (Intel Xeon).", "PBEsol Fermi sheets at 295 K, with their orbits in a magnetic field, in our DFT code (6 atoms): 83 s on 16 vCPUs (AMD EPYC).", "LAK Fermi sheets at 295 K, with their orbits in a magnetic field, in our DFT code (6 atoms): 50 s on 16 vCPUs (AMD EPYC 9R45).", "HSE06 Fermi sheets at 295 K, with their orbits in a magnetic field, in our DFT code (6 atoms): 84 s on 16 vCPUs (AMD EPYC).", "r²SCAN with spin–orbit coupling Fermi sheets at 295 K, with their orbits in a magnetic field, in our DFT code (6 atoms): 146 s on 16 vCPUs (Intel Xeon).", "r²SCAN phonons and their Hall coefficient, in our DFT code (6 atoms): 2,335 s on 32 vCPUs (AMD EPYC 9755)."]}